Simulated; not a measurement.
{"formula": "GdOAt", "space_group": "P4/nmm", "property": "electric field gradients and quadrupole couplings", "method": {"name": "r²SCAN+rVV10", "program": "dft", "known_error": "In our tests on 74 crystals, none a known magnet or with a U, 83 quadrupole couplings lay typically 10% from the measured ones, but small ones can be far off, and in four salts with nearly degenerate d orbitals Fe's Mössbauer splittings were mostly 1.6 to 3 times too large."}, "notes": ["The gradients are for atoms at rest. Vzz is the tensor's principal value of largest size. A coupling is the size of eQVzz/h, for the isotope's tabulated quadrupole moment Q (Stone, IAEA, INDC(NDS)-0833, 2021).", "Spin–orbit coupling is left out, which can move the gradients at and beside Gd and At. In our tests it moved some heavy elements' by next to nothing, and Bi's in Bi₂Se₃ by over half.", "The gradient at Gd is less sure than the known error says: in our tests on three metals, Gd's was 0.4 to 1.6 times the measured one.", "We haven't compared a gradient at At with measurement, so the known error doesn't cover it.", "The gradients are those of the magnetic state, whose order, uneven filling of the orbitals or slight distortion can give a site a gradient or an asymmetry that the structure's symmetry forbids. Where it makes a site's atoms differ, the largest is given. An NQR line leaves out the hyperfine field of that order, which would split it.", "The remaining notes are on the crystal's structure and ground state.", "Nearly all the compounds of At from which the hull is built are copies of like elements' compounds, so a missing competing phase is likelier than usual.", "Spin–orbit coupling, left out unless a result names it, is strong in At. In our r²SCAN tests it raised four astatides' formation energies by 0.2 eV per At atom, lowered KAtF₄'s by as much, and narrowed the astatides' gaps by up to 0.9 eV.", "The gap in r²SCAN+rVV10 is typically 20 to 30% too narrow, by our tests.", "With spin–orbit coupling a gap in r²SCAN+rVV10 is usually too narrow, so it needn't be nearer the real one than the gap without.", "r²SCAN+rVV10 can choose the wrong magnetic order, or give one to a crystal that really has none."], "structure": {"origin_choice": 2, "cell": {"a": 4.003, "c": 9.485}, "sites": [["Gd", "2c", 0.25, 0.25, 0.116], ["O", "2a", 0.75, 0.25, 0], ["At", "2c", 0.25, 0.25, 0.6743]], "relaxed_in": "r²SCAN+rVV10", "starting_structure": "a guess, made by putting other elements into another crystal's structure, with its cell estimated from like compounds, by learned potentials and a fit to DFT's volumes"}, "values": {"sites": {"Gd": {"Vzz_1e21_V_per_m2": 16.3, "asymmetry": 0.0, "isotope": "155Gd", "quadrupole_coupling_size_MHz": 502, "highest_NQR_line_MHz": 251}, "O": {"Vzz_1e21_V_per_m2": 0.33, "asymmetry": 0.0, "Vzz_axis": "along c", "isotope": "17O", "quadrupole_coupling_size_MHz": 0.202, "highest_NQR_line_MHz": 0.061}, "At": {"Vzz_1e21_V_per_m2": -3.23, "asymmetry": 0.0}}}, "ground_state": {"method": "r²SCAN+rVV10", "program": "dft", "energy_above_hull_meV_per_atom": 0, "magnetic_order": "antiferromagnetic"}, "notes_on_the_results": {"notes": ["By Löwdin's projections, O's p orbital along the axis of Vzz holds 1.66 electrons, and the two across it 1.65 each on average. These counts move charge from anions to cations, so they compare only between sites with like neighbours, and to about 0.03 electron. In our tests an imbalance of under 0.2 electron followed the gradient poorly."]}, "run_times": {"this_property": ["r²SCAN+rVV10 single point with electric field gradients (6 atoms, 256 k-points, spin-polarised): 77 s on 4 vCPUs (Intel Xeon).", "r²SCAN+rVV10 single point (6 atoms, 256 k-points, spin-polarised): 1.7 min on 4 vCPUs (Intel Xeon).", "Together these used 12 vCPU-minutes."]}}